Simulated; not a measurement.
{"title": "The resistivity that dilute Mo adds to Al3Sc", "method": "Plane-wave PAW DFT in our DFT code, at 570 eV with a Fermi–Dirac smearing of 0.1 eV. In a small cell of 64 sites, r²SCAN relaxed each defect from one or more shaken starts with no symmetry, and the lowest end was searched for lower electronic and magnetic states in each functional but LAK, which is run without spin, and only where r²SCAN finds no moment. A moment that gains under 0.01 eV is dropped. That form, and up to two within 0.2 eV of it, were then relaxed with their symmetry held in a large cell of 216 sites at the crystal's own lattice, which chose between them. The resistivity is that of a lone defect in the infinite metal, to all orders in the large cell's self-consistent potential (on 4×4×4 k-points), and is averaged over its equivalent sites and orientations. One at.% is one defect for each 100 of the crystal's atoms. PBEsol, RPBE and LAK take the same structure, scaled to their own volume of the crystal. It's the cold, dilute limit, with no phonons, clusters or Kondo effect, and with no spin–orbit coupling unless that is named.", "our tests": "In our r²SCAN tests on about ten symmetric defects in six good metals, a denser mesh or a smearing of 0.04 eV changed the resistivity by at most 2%, and a cell of half the size by at most 4% (or 5% for one very weak scatterer). On 28 impurities' places, about twice as many fresh starts of the same kinds found nothing lower by more than about 0.01 eV, but other kinds of start often did. The functionals' spread is no bound on the error. Where H, B, C, N, O, F, P, S, Cl or Ar stands for a host atom, it was also searched from farther off that site. That found a lower form or pair at about one site in five, as their records say. Other guests had that search only in a few roomy hosts. About 600 of the searched sites also had a wider search in VASP, which led to a still lower form or pair at about 4% of them, so some of the rest probably have one too.", "lab check": "This method passed its lab check on elemental metals. The main method differed from the measured residual resistivities of 67 solutes and vacancies, in 12 elemental metals, by 30% on average, where our limit for passing is 35%. The 6 vacancies were off by a factor of 1.6 on average (5 too high), and the 12 solutes in cobalt by a factor of 1.6 on average (11 too low). The worst was a magnetic solute, too low by a factor of 4.9 in r²SCAN, but within a quarter in three other functionals. The main method differed from 6 less certain values, among them Ru's only two, by a factor of 2.3 on average. We found no measurement for Rh, Ir or a compound.", "host": {"formula": "Al3Sc", "structure": "L12", "space group": "Pm-3m (221)", "a, b and c in r²SCAN, Å": [4.087, 4.087, 4.087]}, "defects": [{"defect": "Mo on the Sc site", "the added resistivity in the dilute limit, in µΩ·cm per at.%, as a mean over directions": {"r²SCAN": 14.3, "PBEsol": 13.8, "RPBE": 14.4, "LAK": 14.5}, "the methods' range, as % of their mean": 5, "that resistivity from the small cell, in r²SCAN": {"relaxed": 14.4, "with the host's atoms left on their sites": 12.7}, "the relaxed defect, in r²SCAN": {"nearest atoms' distances from it, Å (and those of their sites in the perfect crystal)": ["12 Al at 2.84 (2.89)"], "largest move of a host atom, Å": 0.05, "swelling of the crystal at a fixed number of sites, Å³, from the stress": -10.8, "Bader charge, e": -1.27, "host atoms' median Bader charges, e": {"Sc": 1.26, "Al": -0.42}}, "search": {"starts": 1}}, {"defect": "Mo on the Al site", "the added resistivity in the dilute limit, in µΩ·cm per at.%, as a mean over directions": {"r²SCAN": 28.2, "PBEsol": 29.2, "RPBE": 29.2, "LAK": 27.1}, "the methods' range, as % of their mean": 7, "that resistivity from the small cell, in r²SCAN": {"relaxed": 28.3, "with the host's atoms left on their sites": 29.2}, "the relaxed defect, in r²SCAN": {"nearest atoms' distances from it, Å (and those of their sites in the perfect crystal)": ["8 Al at 2.80 (2.89)", "4 Sc at 2.92 (2.89)"], "largest move of a host atom, Å": 0.1, "swelling of the crystal at a fixed number of sites, Å³, from the stress": 2.5, "Bader charge, e": -1.29, "host atoms' median Bader charges, e": {"Sc": 1.26, "Al": -0.42}}, "search": {"starts": 1}}], "where it sits": {"about": "Each place's energy over the lowest one's, in eV, with any host atom that it replaces returned to the crystal. Vibrations are left out, and this doesn't say how much dissolves. The energies depend on the host's chemical potentials, and are given at the two outer bounds, where one of its own point defects costs nothing. A compound that forms a second phase first can stop an eV or more short of either. A functional is left out if those defects lack it, or if in it they would form by themselves. A place that is lowest at both bounds is lowest at any composition, and otherwise these don't settle it.", "at the bound that is rich in Al": {"on the Sc site": {"r²SCAN": 0.0, "PBEsol": 0.0, "RPBE": 0.0}, "on the Al site": {"r²SCAN": 1.76, "PBEsol": 1.76, "RPBE": 1.4}}, "at the bound that is rich in Sc": {"on the Sc site": {"r²SCAN": 1.7, "PBEsol": 1.62, "RPBE": 1.57}, "on the Al site": {"r²SCAN": 0.0, "PBEsol": 0.0, "RPBE": 0.0}}, "halfway between those": {"on the Sc site": {"r²SCAN": 0.0, "PBEsol": 0.0, "RPBE": 0.09}, "on the Al site": {"r²SCAN": 0.03, "PBEsol": 0.07, "RPBE": 0.0}}}, "series": ["The resistivity of Mo in place of an atom in conductors for wiring", "The resistivity of foreign atoms on the Sc site of Al3Sc", "The resistivity of foreign atoms on the Al site of Al3Sc"], "structures, in r²SCAN": {"crystal": {"primitive vectors, Å": [[4.0871, 0.0, 0.0], [0.0, 4.0871, 0.0], [0.0, 0.0, 4.0871]], "atoms, Å": ["Sc 0 0 0", "Al 0 2.0435 2.0435", "Al 2.0435 0 2.0435", "Al 2.0435 2.0435 0"], "supercell, in primitive vectors": [[3, 0, 3], [0, 3, 3], [-3, 0, 3]]}, "Mo on the Sc site": {"place in the crystal, Å": [0.0, 0.0, 0.0], "nearest atoms, from there": ["Mo 0 0 0", "Al -2.009 -2.009 0", "Al 0 2.009 2.009", "Al 2.009 0 2.009", "Al 2.009 2.009 0", "Al 0 2.009 -2.009", "Al 2.009 0 -2.009", "Al 0 -2.009 -2.009", "Al 0 -2.009 2.009", "Al 2.009 -2.009 0", "Al -2.009 0 -2.009", "Al -2.009 0 2.009", "Al -2.009 2.009 0", "Sc 4.088 0 0", "Sc 0 0 4.088", "Sc 0 0 -4.088", "Sc 0 4.088 0", "Sc 0 -4.088 0", "Sc -4.088 0 0"]}, "Mo on the Al site": {"place in the crystal, Å": [0.0, 2.044, 2.044], "nearest atoms, from there": ["Mo 0 0 0", "Al -1.999 0 1.958", "Al 1.999 -1.958 0", "Al 1.999 0 -1.958", "Al 1.999 0 1.958", "Al 1.999 1.958 0", "Al -1.999 -1.958 0", "Al -1.999 0 -1.958", "Al -1.999 1.958 0", "Sc 0 -2.063 -2.063", "Sc 0 -2.063 2.063", "Sc 0 2.063 2.063", "Sc 0 2.063 -2.063", "Al 0 0 4.089", "Al 0 0 -4.089", "Al 0 4.089 0", "Al 0 -4.089 0", "Al 4.105 0 0", "Al -4.105 0 0"]}}, "run_times": ["r²SCAN relaxation of the perfect crystal in our DFT code (4 atoms): 6 s on 8 vCPUs (AMD EPYC).", "r²SCAN relaxations from several starts, without symmetry, in our DFT code, 2 runs (64 atoms): 260 to 779 s each on 16 vCPUs (AMD EPYC, Intel Xeon).", "r²SCAN search for lower electronic states in our DFT code, 2 runs (64 atoms): 257 to 332 s each on 16 vCPUs (AMD EPYC 9755, Intel Xeon 6975P-C).", "PBEsol stresses of the perfect crystal, for its volume, in our DFT code (4 atoms): 9 s on 8 vCPUs (AMD EPYC).", "PBEsol search for lower electronic states in our DFT code, 2 runs (64 atoms): 48 to 122 s each on 16 vCPUs (AMD EPYC 9R45, Intel Xeon 6975P-C).", "RPBE stresses of the perfect crystal, for its volume, in our DFT code (4 atoms): 8 s on 8 vCPUs (AMD EPYC).", "RPBE search for lower electronic states in our DFT code, 2 runs (64 atoms): 60 to 90 s each on 16 vCPUs (AMD EPYC 9755, AMD EPYC 9R45).", "r²SCAN relaxation in our DFT code, 2 runs (216 atoms): 80 to 165 s each on 16 vCPUs (AMD EPYC, Intel Xeon).", "r²SCAN residual resistivity in our DFT code, 6 runs (64 to 216 atoms): 40 to 320 s each on 16 vCPUs (AMD EPYC 9R45, Intel Xeon).", "PBEsol residual resistivity in our DFT code, 2 runs (216 atoms): 276 to 365 s each on 16 vCPUs (Intel Xeon 6975P-C).", "RPBE residual resistivity in our DFT code, 2 runs (216 atoms): 206 to 560 s each on 16 vCPUs (AMD EPYC, Intel Xeon).", "LAK stresses of the perfect crystal, for its volume, in our DFT code (4 atoms): 9 s on 8 vCPUs (AMD EPYC).", "LAK residual resistivity in our DFT code, 2 runs (216 atoms): 194 to 580 s each on 16 vCPUs (AMD EPYC, Intel Xeon 6975P-C).", "r²SCAN single point on the perfect supercell in our DFT code, 2 runs (64 to 216 atoms): 6 to 18 s each on 16 vCPUs (AMD EPYC).", "PBEsol single point on the perfect supercell in our DFT code (216 atoms): 18 s on 16 vCPUs (AMD EPYC).", "RPBE single point on the perfect supercell in our DFT code (216 atoms): 18 s on 16 vCPUs (AMD EPYC).", "r²SCAN stresses of the perfect crystal, for its volume, in our DFT code (4 atoms): 10 s on 8 vCPUs (AMD EPYC)."]}